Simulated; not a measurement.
{"formula": "Ca2CuO2F2", "space_group": "I4/mmm", "property": "relaxed structure and formation energy", "method": {"name": "r²SCAN+U (U = 3 eV on Cu)", "program": "dft", "known_error": "On oxides, oxysalts and halides of mono- and divalent Cu in our tests, each left out of the fit of its elements' energies, it missed measured formation enthalpies by 0.02 eV per atom on average. Its competing phases and elements may have used one too. Put on one zero, their energies agreed within 0.13 meV per atom in nine of ten, but about one magnetic run in fifty ended in another state."}, "notes": ["A learned potential took the relaxation's first steps, and DFT finished it. No distortion of lower symmetry was looked for, except any that an order of spins or orbitals brings, so the crystal may be unstable against one.", "The hull is built from a list of measured and predicted phases of these elements, in the same method. Most of those were relaxed by a learned potential and then loosely by DFT, which in a few left the potential's cell as it was.", "The energies of the metals with a U, and of O₂, F₂ and Cl₂, each have a shift that is fitted to measured formation enthalpies.", "The formation energy is relative to fcc Ca, Cu's fitted energy, O₂'s fitted energy and F₂'s fitted energy.", "Our list of phases has no other structure of this formula, so none was compared.", "Its gap is called direct or indirect in the zone of the magnetic cell, which is twice as large as the crystal's primitive cell and folds its bands.", "In our tests on ten oxides and oxychlorides of divalent Cu, the gap in r²SCAN with a U missed measured ones by 0.4 eV on average, and was from 1.0 too narrow to 0.4 too wide.", "r²SCAN+U can choose the wrong magnetic order, or give one to a crystal that really has none."], "caution": "Some of these results are doubtful; see the notes after them.", "values": {"formation_energy_eV_per_atom": -2.991, "energy_above_hull_meV_per_atom": 13, "band_gap_eV": 0.96, "gap_is_direct": false, "least_direct_gap_eV": 1.91, "density_g_per_cm3": 4.08, "volume_Å3_per_atom": 12.43, "magnetic_order": "antiferromagnetic", "kind_of_order_is_decided_in_this_method": true, "net_moment_μB_per_formula_unit": 0.0, "dimensions_of_bonding": 3, "is_polar": false, "nearest_neighbours_Å": {"Cu–O": 1.92, "Ca–F": 2.35}, "neighbours": {"Ca": "4 F at 2.35 Å and 4 O at 2.49 Å [CaF₄O₄ cube]", "Cu": "4 O at 1.92 Å [CuO₄ square]", "O": "2 Cu at 1.92 Å (180° apart) and 4 Ca at 2.49 Å", "F": "4 Ca at 2.35 Å"}, "shortest_distances_of_other_pairs_Å": {"Ca–Cu": 3.15, "Ca–Ca": 3.17, "Cu–Cu": 3.85}, "lowest_mixture_of_other_formulas": [{"formula": "CaF2", "space_group": "Fm-3m", "share_of_atoms": 0.429, "formation_energy_eV_per_atom": -4.259, "structure_is_from": "the Materials Project"}, {"formula": "Ca2CuO3", "space_group": "Immm", "share_of_atoms": 0.343, "formation_energy_eV_per_atom": -2.476, "structure_is_from": "the Materials Project"}, {"formula": "CaCu3O4", "space_group": "Pm-3n", "share_of_atoms": 0.229, "formation_energy_eV_per_atom": -1.446, "structure_is_from": "the Materials Project"}], "energy_above_that_mixture_meV_per_atom": 13}, "structure": {"cell": {"a": 3.848, "c": 11.754}, "sites": [["Ca", "4e", 0, 0, 0.3652], ["Cu", "2a", 0, 0, 0], ["O", "4c", 0, 0.5, 0], ["F", "4d", 0, 0.5, 0.25]], "relaxed_in": "r²SCAN+U (U = 3 eV on Cu)", "before_relaxation": {"source": "a calculated one, made by putting other elements into a structure from the Materials Project or the Crystallography Open Database and relaxing it with the learned potential PET-OMat", "space_group": "I4/mmm", "cell": {"a": 3.881, "c": 11.949}, "sites": [["Ca", "4e", 0, 0, 0.365], ["Cu", "2a", 0, 0, 0], ["O", "4c", 0, 0.5, 0], ["F", "4d", 0, 0.5, 0.25]]}}, "notes_on_the_results": {"notes": ["Occupations of the d shells' natural orbitals, out of 1 for each spin, with U = 3 eV on Cu: Cu, majority 1.00 × 3, 0.98, 0.97 and minority 1.00 × 3, 0.97, 0.46.", "The electrons with a U may settle in several states, and this is the lowest that a search found in this cell."]}, "run_times": {"relaxation_and_ground_state": ["The learned potential PET-MAD, first guess at the structure, which DFT may not use (7 atoms): 15 s on 4 vCPUs (AMD EPYC).", "r²SCAN+U single point, 10 runs: from 6 s (7 atoms, 100 k-points, spin-polarised) to 40 s (7 atoms, 972 k-points, spin-polarised) on 4 vCPUs (AMD EPYC), summing to 2.4 min.", "r²SCAN+U single point, 2 runs (14 atoms, spin-polarised): 8 s (144 k-points, light settings) and 12 s (256 k-points) on 16 vCPUs (AMD EPYC).", "r²SCAN+U search for the lowest filling of the orbitals, 2 runs (spin-polarised, light settings): 5 s (7 atoms, 32 k-points) and 10 s (14 atoms, 3×3×3 k-mesh) on 4 vCPUs (AMD EPYC).", "r²SCAN+U relaxation, 3 runs (spin-polarised): from 11 s (7 atoms, 512 k-points, 6 steps) to 14 s (14 atoms, 120 k-points, 2 steps) on 16 vCPUs (AMD EPYC), summing to 36 s.", "r²SCAN+U single point with band energies, 2 runs (14 atoms, 256 k-points, spin-polarised): 12 s (bands at 25 k-points) and 22 s (bands at 133 k-points) on 16 vCPUs (AMD EPYC).", "Together these used 35 vCPU-minutes."]}}